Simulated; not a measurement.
{"formula": "AgGa4Sn", "space_group": "C2/m", "property": "Bader charges", "method": {"name": "r²SCAN, with Bader's analysis of the density", "program": "our DFT code", "known_error": "In our tests on over 100 crystals, our DFT code's and VASP's mean charges of an element differed by 0.01 e in the median, and by about 0.3 e at most, in perchlorates, where our DFT code's match a calculation with all the electrons."}, "notes": ["Sites are numbered by element in the order of the structure's list, and are given only where an element's atoms differ by 0.05 e or more.", "A Bader charge is not an oxidation state: in a salt it's usually smaller, and in an alloy it also counts how the atoms share the space.", "Our own script averages the atoms' charges, and gives any maximum of the density on a bond between two like atoms of a non-metal or metalloid to those atoms.", "Electrons between the atoms, as in an electride, count as an atom's unless the density has a maximum there.", "The values leave out spin–orbit coupling.", "The remaining notes are on the crystal's structure and ground state.", "r²SCAN puts grey tin, the reference for Sn, about 0.1 eV per atom too far below white tin, the metal (against the real difference in Mehl et al., arXiv:2010.07168). So a metal's formation energy can be about 0.1 eV too high for each Sn atom, as our fit to measured intermetallics also finds, with a wide scatter. That changes its energy above the hull only where elemental Sn is a competing phase."], "values": {"mean_charges_e": {"Ag": -0.45, "Ga": 0.14, "Sn": -0.12}, "charges_of_unlike_sites_e": {"Ga1": 0.11, "Ga2": 0.18}, "mean_basin_volumes_Å3": {"Ag": 21.0, "Ga": 19.5, "Sn": 25.6}}, "structure": {"cell": {"a": 6.942, "b": 5.033, "c": 7.128, "beta": 91.67}, "sites": [["Ag", "2a", 0, 0, 0], ["Ga", "4i", 0.123, 0, 0.3486], ["Ga", "4i", 0.3516, 0, 0.8786], ["Sn", "2d", 0, 0.5, 0.5]], "relaxed_in": "r²SCAN", "starting_structure": "a calculated one from the Alexandria database"}, "ground_state": {"method": "r²SCAN", "program": "our DFT code", "energy_above_hull_meV_per_atom": 132, "magnetic_order": "none"}, "run_times": {"this_property": ["Our DFT code, r²SCAN single point with Bader charges (6 atoms, 768 k-points): 29 s on 4 vCPUs (AMD EPYC)."]}}